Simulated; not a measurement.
{"formula": "C10H12Br2O4", "space_group": "P2_1/c", "property": "band gap", "method": {"name": "HSE06, without phonons or spin–orbit coupling, but for the values that name the coupling", "program": "dft", "known_error": ""}, "notes": ["Coordinates of k are in the reciprocal axes of the conventional cell."], "structure": {"cell": {"a": 13.666, "b": 5.403, "c": 7.938, "beta": 99.13}, "sites": [["C", "4e", 0.0128, 0.1175, 0.4663], ["C", "4e", 0.0885, 0.1601, 0.3796], ["C", "4e", 0.1594, 0.5258, 0.8386], ["C", "4e", 0.3004, 0.586, 0.7083], ["C", "4e", 0.3486, 0.0271, 0.0707], ["H", "4e", 0.0337, 0.7732, 0.0122], ["H", "4e", 0.1009, 0.1535, 0.8369], ["H", "4e", 0.2665, 0.7613, 0.6625], ["H", "4e", 0.296, 0.0793, 0.9591], ["H", "4e", 0.3535, 0.6203, 0.8239], ["H", "4e", 0.4046, 0.5973, 0.5352], ["O", "4e", 0.1625, 0.7443, 0.8769], ["O", "4e", 0.2248, 0.0787, 0.2494], ["Br", "4e", 0.4214, 0.1682, 0.6482]], "relaxed_in": "r²SCAN+rVV10", "starting_structure": "a measured one from the Crystallography Open Database"}, "values": {"band_gap_eV": 3.54, "gap_type": "direct", "valence_top_at": "zone-boundary point k = (0.5, 0, 0)", "conduction_bottom_at": "zone-boundary point k = (0.5, 0, 0)", "least_direct_gap_eV": 3.54, "band_gap_with_spin_orbit_eV": 3.54}, "ground_state": {"method": "r²SCAN+rVV10", "program": "dft", "energy_above_hull_meV_per_atom": 244, "band_gap_eV": 2.77, "magnetic_order": "none"}, "notes_on_the_results": {"notes": ["The valence bands are as high at Γ, to within 0.01 eV.", "Spin–orbit coupling doesn't change the gap in r²SCAN on this structure, and so is taken not to change HSE06's.", "The remaining notes are on the crystal's structure and ground state.", "Its volume ends 8% smaller than in the measured structure from which it began. The calculation leaves out thermal and zero-point expansion."]}, "run_times": {"this_property": ["HSE06 single point with band energies (56 atoms, 18 k-points, bands at 7 k-points): 23 s on 32 vCPUs (AMD EPYC).", "r²SCAN single point, 2 runs (56 atoms): 4 s (18 k-points) and 8 s (72 k-points) on 16 vCPUs (AMD EPYC).", "r²SCAN single point with band energies, 2 runs (56 atoms, 18 k-points): 9 s (bands at 23 k-points) and 17 s (bands at 56 k-points) on 16 vCPUs (AMD EPYC).", "r²SCAN+SOC single point with band energies (56 atoms, 18 k-points, with a search for the band edges over many further k-points): 19 s on 16 vCPUs (AMD EPYC).", "Together these used 27 vCPU-minutes.", "Of these, the runs added for a study of the band edges with spin–orbit coupling (methods run: r²SCAN, r²SCAN+SOC) used 15 vCPU-minutes.", "A calculation may also rest on runs that weren't added for it."]}}